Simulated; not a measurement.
{"formula": "Au2PtIn", "space_group": "I-4m2", "property": "Bader charges", "method": {"name": "r²SCAN, with Bader's analysis of the density", "program": "our DFT code", "known_error": "In our tests on over 100 crystals, our DFT code's and VASP's mean charges of an element differed by 0.01 e in the median, and by about 0.3 e at most, in perchlorates, where our DFT code's match a calculation with all the electrons."}, "notes": ["A Bader charge is not an oxidation state: in a salt it's usually smaller, and in an alloy it also counts how the atoms share the space.", "Our own script averages the atoms' charges, and gives any maximum of the density on a bond between two like atoms of a non-metal or metalloid to those atoms.", "Electrons between the atoms, as in an electride, count as an atom's unless the density has a maximum there.", "The values leave out spin–orbit coupling."], "values": {"mean_charges_e": {"Au": -0.28, "Pt": -0.46, "In": 1.02}, "mean_basin_volumes_Å3": {"Au": 18.4, "Pt": 19.0, "In": 14.3}}, "structure": {"cell": {"a": 4.084, "c": 8.394}, "sites": [["Au", "2a", 0, 0, 0], ["Au", "2c", 0, 0.5, 0.25], ["Pt", "2b", 0, 0, 0.5], ["In", "2d", 0, 0.5, 0.75]], "relaxed_in": "r²SCAN", "starting_structure": "a calculated one from the Alexandria database"}, "ground_state": {"method": "r²SCAN", "program": "our DFT code", "energy_above_hull_meV_per_atom": 89, "magnetic_order": "none"}, "notes_on_the_results": {"notes": ["The remaining notes are on the crystal's structure and ground state.", "The crystal's relaxation began in space group Imm2 with 4 atoms in the primitive cell, and ended within 0.03 Å of the higher symmetry of space group I-4m2."]}, "run_times": {"this_property": ["Our DFT code, r²SCAN single point with Bader charges (4 atoms, 3,072 k-points): 1.8 min on 16 vCPUs (Intel Xeon)."]}}